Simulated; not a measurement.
{"formula": "HoFeO3", "space_group": "Pnma", "property": "relaxed structure and ground state", "method": {"name": "RPBE", "program": "our DFT code", "in_general": "The crystal is relaxed with density functional theory in our DFT code, a plane-wave PAW code, using RPBE, a GGA functional, with spin. DFT starts from a learned potential's guess (PET-MAD or PET-OMat) where that lies near the starting structure, and from the starting structure too where the guess goes far. A few collinear magnetic orders are tried wherever a moment survives, and the relaxation keeps the starting symmetry unless such an order lowers it. All this is at 0 K, for perfectly ordered crystals, without zero-point energy, spin–orbit coupling, a Hubbard U or long-range dispersion forces.", "caveats": ["Holding 4f in the core can leave false steps in formation energy against La and Lu, which keep it in the valence. We haven't measured them in RPBE. A frozen 4f shell overstates the lanthanides' contraction. In our r²SCAN tests against measured cells, insulators' volumes were typically 2% too large with Pr or Nd and 1 to 2% too small with Dy to Tm, against 0.5% too large with Y, La or Lu.", "Our PAW files hold the 4f electrons of Ho in the core, as those of a trivalent ion, so its 4f moments and levels are left out unless a method treats that shell by name."]}, "notes": ["Ho is calculated as trivalent, with its 4f electrons held in the core, so their moment and levels are left out. Its PAW file is pslibrary's, regenerated by Quantum ESPRESSO 7.5's atomic code with an added f projector that was set by agreement with VASP.", "Holding 4f in the core can leave false steps in formation energy against La and Lu, which keep it in the valence. We haven't measured them in RPBE. A frozen 4f shell overstates the lanthanides' contraction. In our r²SCAN tests against measured cells, insulators' volumes were typically 2% too large with Pr or Nd and 1 to 2% too small with Dy to Tm, against 0.5% too large with Y, La or Lu."], "values": {"volume_Å3_per_atom": 11.67, "density_g_per_cm3": 7.65, "formation_energy_eV_per_atom": -2.277, "band_gap_eV": 0.75, "least_direct_gap_eV": 0.75, "magnetic_order_without_4f_moments": "antiferromagnetic", "net_spin_moment_without_4f_moments_μB_per_formula_unit": 0.0, "largest_atomic_spin_moment_without_4f_moments_μB": 3.6}, "structure": {"cell": {"a": 5.678, "b": 7.734, "c": 5.314}, "sites": [["Ho", "4c", 0.0724, 0.25, 0.4783], ["Fe", "4a", 0, 0, 0], ["O", "4c", 0.4564, 0.25, 0.6186], ["O", "8d", 0.1934, 0.5609, 0.6938]], "relaxed_in": "RPBE", "starting_structure": "a measured one from the Crystallography Open Database", "before_relaxation": {"space_group": "Pnma", "cell": {"a": 5.591, "b": 7.602, "c": 5.278}, "sites": [["Ho", "4c", 0.068, 0.25, 0.4822], ["Fe", "4a", 0, 0, 0], ["O", "4c", 0.4605, 0.25, 0.6091], ["O", "8d", 0.1948, 0.556, 0.6924]]}}, "measured": ["Measured at an unlisted temperature: a = 5.591 Å, b = 7.602 Å and c = 5.278 Å (Marezio et al., Acta Crystallographica B 26, 2008, 1970; COD 2107086). The relaxed volume is 4.0% larger. In the measured cell, the relaxed fractional coordinates put every atom within 0.06 Å of its measured place."], "notes_on_the_results": {"notes": ["Relaxed HoFeO₃: space group Pnma, 20 atoms in the primitive cell, 11.67 Å³ per atom, 7.65 g/cm³", "Neighbours: Ho has 8 O at 2.24 to 2.75 Å [1 more O at 3.24 Å]. Fe has 6 O (2 at 2.02, 2 at 2.05 and 2 at 2.08 Å) [FeO₆ octahedron]. O1 has 2 Fe at 2.05 Å and 2 Ho at 2.24 and 2.30 Å. O2 has 2 Fe at 2.02 and 2.08 Å (143° apart) and 3 Ho (1 at 2.29, 1 at 2.49 and 1 at 2.75 Å). The shortest Ho–Fe distance is 3.11 Å, Ho–Ho 3.73 Å and Fe–Fe 3.87 Å.", "Formation energy: −2.277 eV per atom, from hcp Ho (space group P6_3/mmc), ferromagnetic bcc Fe (space group Im-3m) and O₂ molecules.", "Magnetism: antiferromagnetic, with no net moment. Spins are opposed in all of the Fe–Fe pairs at 3.87 Å and in all at 3.89 Å. The spins form alternating (110) layers, 2.3 Å apart. The pairs that O bridges at over 140° are Fe–O–Fe at 3.87 Å (141°) and 3.89 Å (143°), all opposed. The moments within atomic spheres, whose radii are about 0.4 of each atom's shortest bond and so grow with it, are Fe ±3.60 μB. Ho's 4f moment is left out, since its 4f electrons are held in the core.", "This is the lowest state found from 30 collinear starts. On one structure close to the final one, rougher runs with fewer k-points give the states these energies in meV per Fe, by the share of Fe–Fe pairs that are opposed: this order (all at 3.87 Å and all at 3.89 Å), −285; none at 3.87 Å and all at 3.89 Å, −200; half at 3.87 Å and half at 3.89 Å, −141; none at 3.87 Å and half at 3.89 Å, −99; parallel, 0. With each relaxed and with the full k-points, this state lies 250 meV per Fe below parallel spins. The list leaves out further states, from −87 up. In the list, the states at −99 and 0 are metals.", "Band gap (RPBE): 0.75 eV, direct, at the zone-boundary point k = (0, 0.5, 0.5). Here k is in the reciprocal axes of the conventional cell."]}, "run_times": {"this_calculation": ["The learned potential PET-OMat, first guess at the structure, which DFT may not use (20 atoms): 7 s on 4 vCPUs (AMD EPYC).", "Our DFT code, RPBE single point, 20 runs (20 atoms): from 9 s (90 k-points, light settings) to 2.2 min (36 k-points, spin-polarised) on 4 vCPUs, summing to 9.3 min.", "Our DFT code, RPBE single point, 19 runs (spin-polarised): from 10 s (20 atoms, 90 k-points, light settings) to 35 s (20 atoms, 420 k-points) on 16 vCPUs, summing to 5.8 min.", "Our DFT code, RPBE relaxation, 5 runs (20 atoms, spin-polarised): from 77 s (90 k-points, 8 steps) to 3.1 min (420 k-points, 5 steps) on 16 vCPUs, summing to 11 min.", "Our DFT code, RPBE single point with band energies, 2 runs (20 atoms, 180 k-points, spin-polarised): 25 s (bands at 165 k-points) and 35 s (bands at 39 k-points) on 16 vCPUs (AMD EPYC).", "Together these used 5.5 vCPU-hours."]}}